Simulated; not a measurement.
{"fragment": "Mo(OH)", "formula": "MoHO", "face": "tetragonal MoSi₂(110)", "about": "Part of a network of reactions for the thermal atomic layer deposition of MoSi2 on itself. The slab was cut from the crystal at rev-vdW-DF2's lattice (a = 3.215, c = 7.867 Å), and is 6.8 Å thick, with its lowest 50% of atoms held and Mo and Si outermost. In rev-vdW-DF2 its surface energy is 8% above that of the lowest face that was tried, (112), at chemical potentials midway between those of the film's equilibria with its two neighbouring solids. In rev-vdW-DF2's tests of this slab with Cl, CO and an adatom, a finer k-mesh than the energies' moved an energy of adsorption by up to 0.005 eV (0.2%), a wider cell (where the site was the same) by 0.007 eV (0.3%), and more held layers by 0.04 eV (2.1%), where the percentages are of those energies' mean size. The film is taken to be this form of the crystal, though it may grow in another, or be amorphous.", "method": "Plane-wave PAW DFT. rev-vdW-DF2 made the structures and vibrations, from starts that learned potentials proposed, and r²SCAN+rVV10, optB88-vdW and RPBE are single points on those structures. optB88-vdW is close kin to rev-vdW-DF2, so their agreement shows little, and RPBE has no dispersion, so it binds large fragments too weakly. A star marks what is adsorbed. Each fragment is alone in its cell on a clean face, where a film that grows is crowded and rough. Energies are electronic, with no zero-point energy unless they say so. The slab is Mo28Si56, with its lowest 42 atoms held, in a cell of 1.25 nm² by 25 Å, with a dipole correction. Its k-mesh is 2×2 shifted for structures and 3×3 for energies, which are extrapolated from a Gaussian smearing of 0.2 eV. Each energy had a search for lower electronic states. rev-vdW-DF2's also tested for a magnet, and the other methods have spin only where it found one. Free molecules and solids were relaxed in rev-vdW-DF2 too, in cells and meshes of their own, and each method has one cutoff for them and the slab. Atoms count as bonded within 1.22 times the sum of their covalent radii plus 0.1 Å, and hollows of different stacking aren't told apart. Wavenumbers are with the slab held still, so by the reduced mass the stretch of a bond to one of its atoms is too low, by up to about half where that atom is much the lighter.", "search": "The learned potential PET-MAD relaxed 40 starts, which were made by docking it at random sites. It then tried 16 changes to the lowest. Another learned potential relaxed 96 more starts. DFT relaxed 4 of the proposed structures.", "known_errors": ["Against 9 binding energies of H, O and small molecules on Ru, Rh and Ir, derived from measurements, the mean absolute error was 0.33 eV (29% of the mean size) in rev-vdW-DF2, 0.49 (43%) in r²SCAN+rVV10, 0.33 (29%) in optB88-vdW and 0.29 (25%) in RPBE. In rev-vdW-DF2, all of them were too strong. RPBE's error is mostly that of NH₃ and two alkanes, which it binds too weakly or not at all. In rev-vdW-DF2, 7 differences between them of over 0.2 eV (0.61 on average) were 25% off, and 100% had the right sign. So rev-vdW-DF2 missed our pass mark (0.2 eV and 25%, with differences under 50% off and 85% right in sign). Trends between faces are barely tested. No measured case had a halogen, a precursor or a large ligand, or was on Mo or a compound.", "In all 26 whole reactions that were checked against tabulated enthalpies (of metal halides, carbonyls and RuO₄), all four methods put the way from the gaseous precursor to the film too far uphill, by a mean 1.6 to 1.9 eV a molecule (47% to 57% of the mean size). Their spread doesn't show this error, and how it's shared among the steps is unknown.", "A random 75 early fragments were searched again, about three times as hard and from another seed. In rev-vdW-DF2 that found a state over 0.1 eV lower (3% of a mean formation energy) in 6 of them, by at most 0.8 eV. The larger ones among them had had about 50 to 65 starts on PET-MAD, where later ones have 112."], "first_starts_that_became_something_else_on_PET-MAD": {"Mo* + OH*": 1}, "formation_energy_eV": {"reaction": "Mo(solid) + H2O(g) → Mo(OH)* + 0.5 H2(g)", "rev-vdW-DF2": 0.41, "r²SCAN+rVV10": 0.46, "optB88-vdW": 0.26, "RPBE": 0.5, "range": "0.24 eV, 59% of their mean size (0.20 eV without RPBE)", "signs": "agree"}, "in_rev-vdW-DF2": {"bonded": "Mo to 1 Mo and 2 Si", "bonds_to_the_slab_Å": {"Mo1–Si(s)": [2.38, 2.46], "Mo1–Mo(s)": [2.41]}, "own_bonds_Å": {"Mo1–O2": 1.92, "O2–H3": 0.97}, "bader_charge_e": 0.06, "bader_charges_e": {"Mo1": 0.62, "O2": -1.11, "H3": 0.56}, "work_function_eV": {"clean": 4.45, "with_it": 4.65}, "d_band_centre_of_the_bonded_atoms_when_clean_eV": -0.11, "largest_move_of_a_slab_atom_Å": 0.3, "wavenumbers_cm-1": "66 75 154 192 217 247 545 636 3700", "poses_and_their_eV_above_it_on_the_structures_mesh": [["Mo to 1 Mo and 2 Si", 0.0], ["Mo to 1 Mo and 2 Si", 0.14], ["Mo to 2 Mo and 2 Si; O to 1 Mo", 0.42]], "structure_Å": "Mo1 0.00 0.00 1.77; O2 -0.66 0.06 3.56; H3 -1.58 -0.06 3.85; Si(s) 0.42 1.47 -0.06; Si(s) 1.30 -1.43 0.25; Mo(s) -1.35 -0.79 -0.06"}, "run_times": ["a search for a fragment's poses with the learned potential PET-MAD (87 atoms): 218 s on 16 vCPUs (Intel Xeon).", "relaxations with a learned potential, and not DFT (87 atoms): 19 s on one shared H100.", "rev-vdW-DF2 relaxation of a slab, 5 runs (84 to 87 atoms): 23 to 408 s each on 16 vCPUs (AMD EPYC, Intel Xeon).", "rev-vdW-DF2 single point on a slab, with a search for lower electronic states, 3 runs (84 to 87 atoms): 23 to 341 s each on 16 vCPUs (AMD EPYC).", "r²SCAN+rVV10 single point on a slab, with a search for lower electronic states, 2 runs (84 to 87 atoms): 89 to 423 s each on 16 vCPUs (AMD EPYC, Intel Xeon).", "optB88-vdW single point on a slab, with a search for lower electronic states, 2 runs (84 to 87 atoms): 34 to 48 s each on 16 vCPUs (AMD EPYC).", "RPBE single point on a slab, with a search for lower electronic states, 2 runs (84 to 87 atoms): 37 to 67 s each on 16 vCPUs (AMD EPYC, Intel Xeon).", "rev-vdW-DF2 force constants of an adsorbate by finite differences in the DFT code (87 atoms): 213 s on 16 vCPUs (AMD EPYC)."]}